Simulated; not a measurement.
{"title": "Selective deposition: H₂ [hydrogen] on what Mo(NMe₂)₄ [tetrakis(dimethylamido)molybdenum] leaves on Cu₂O(100) with 5.6 bridging OH per nm² (a model of copper's native oxide)", "notation": "A star marks what is bound to the surface. NMe₂ is dimethylamido. Where an atom is called the face's, it may be the fragment's.", "series": [{"series": "Selective deposition: H₂ [hydrogen] on what Mo(NMe₂)₄ [tetrakis(dimethylamido)molybdenum] leaves on each surface", "what_changes": "the surface"}, {"series": "Selective deposition: H₂ [hydrogen] on what each precursor leaves on Cu₂O(100) with 5.6 bridging OH per nm² (a model of copper's native oxide)", "what_changes": "the precursor"}, {"series": "Selective deposition: each co-reactant on what Mo(NMe₂)₄ [tetrakis(dimethylamido)molybdenum] leaves on Cu₂O(100) with 5.6 bridging OH per nm² (a model of copper's native oxide)", "what_changes": "the co-reactant"}], "method": {"slab": "The slab was cut from the bulk crystal, with 4 planes of Cu, and an H on each outer O of both sides, so that every Cu is Cu(I) with two bonds. The whole slab was relaxed, and its lower half then held. Three anneals of 1.5 ps from 550 K in r²SCAN+rVV10 found no lower form. It carries the product of the fastest first reaction that was found, O–H* + Mo(NMe₂)₄ → O–Mo(NMe₂)₃* + HNMe₂. For this record DFT relaxed all but the 56 held atoms of the slab's 147 (Cu₆₄MoC₆H₃₃N₃O₄₀), in a periodic cell of 11.96 by 11.96 Å at 90° (1.43 nm²) that is 30 Å high.", "dft": "Plane-wave PAW DFT, with a cutoff of 540 eV (around which the plane waves fade out), the Γ point alone, Gaussian smearing of 0.01 eV and a dipole correction. Each gas is one molecule in a box, at the same cutoff. Structures were converged on r²SCAN+rVV10's own forces, to 0.03 eV/Å unless a doubt says otherwise, by our optimiser, in which a learned potential only chooses the next point. Each energy is then a single point with a search for lower electronic states, magnetic ones included. The values in HSE06-D3(BJ), optB88-vdW and rev-vdW-DF2 are such single points on r²SCAN+rVV10's structures, and not those methods' own minima or saddles. ωB97M-V was run only where r²SCAN+rVV10 gives the slab a gap of over 1.2 eV in all the states concerned.", "search_for_poses": "The bound state is the lowest unreacted one that the searches for reactions met, so only places near the reacting sites were tried.", "search_for_reactions": "The sorts of reaction were chosen by rule, from the molecule's groups and the face's sites. Each was searched with the potential PET-MAD (PET-MAD-S 1.6, learned from r²SCAN without spin), with D3(BJ) added, from many docked starts at a few sites of each kind, by climbing from half-made bonds and by driving them. A second search with a learned potential proposed further paths. DFT followed the likeliest paths of the likeliest sorts, going by their tops and by how firmly their products are held. A product is its own path's, and a lower one may lie at another site. A saddle has a negative curvature in DFT, and was followed down on both sides. No barrier was searched for between the gas, the bound state and a path's own start. A lower path, or another reaction altogether, may exist.", "warnings": "The optimiser's points go through the program's interface for dynamics, which can warn of a trajectory's energy whenever the search jumps to an unrelated structure. A real change of electronic state at a given structure shows against its single point, and is then listed as a doubt.", "states": "All of these are r²SCAN+rVV10's, unless a key names another method. An atom's number is its place in the cell, and a bonded neighbour is any atom within about 1.3 times the sum of the covalent radii, which at a saddle can be a mere contact. Energies count from the surface before the step, with any arriving gas far away. An imaginary wavenumber is from DFT's curvature along a direction that the optimiser's model gave, so its size is a lower limit. A slab's gap and edges are those of the whole thin slab at its k-points, surface states and underside included, so they aren't the material's own. Where a molecule has no bound empty level, its LUMO is a state of its box. The dipole is the whole cell's, and is positive where its positive end is on top. Lists of vibrations hold the other atoms still, and so can give a smaller imaginary one. Positions are those of the molecule and the atoms that hold it, with the vacuum along +z."}, "known_errors": ["This method's transition states missed our check against measurements: r²SCAN+rVV10 put 18 of 19, mostly of small molecules on silicon and metals, lower against the gas than experiments do, and was off by 0.38 eV on average (76% of their mean size, or 3.7 decades in a rate at 250 °C), and rev-vdW-DF2 by 0.30 eV (59%). A second check judged r²SCAN+rVV10's mean errors by pass marks that we fixed beforehand. Its measurements are mostly of small molecules, and its desorptions mostly of weakly bound ones, near 200 K. The 55 free-energy barriers to desorption from metals were 22% off, mostly too high, which passes, but is no better than guessing one value for all (rev-vdW-DF2 was 30% off, mostly too low, and misses). Without Au and Ag r²SCAN+rVV10's error is 32%, which would miss. The 31 on bare oxides and graphite were 18% off, which passes (rev-vdW-DF2 was 29% off, and misses). The 20 prefactors of desorption were 1.5 decades off, mostly too high, which only just passes, but is no better than guessing one value for all. The 16 free-energy barriers to a first reaction on metals were 26% off, mostly too low, which misses (rev-vdW-DF2 was 26% off, mostly too low, and misses). The 14 free-energy barriers to a layer's decomposition on metals were 51% off, mostly too high, which misses, and is no better than guessing one value for all (rev-vdW-DF2 was 50% off, and misses). The worst was four times too high, in a perfect layer that left its fragments no free site, and 3 more layers gave no value. The 10 chances that a precursor reacts at a collision were 4.2 decades off, too high in 8, which misses, and is no better than guessing one value for all (rev-vdW-DF2 was 4.0 decades off, too high in 8, and misses). About half of those references are our estimates from the dose that saturates a face, whereas the calculation is for its best site. The 12 chances that H₂ or CH₄ reacts at a collision with a metal were 1.6 decades off, too high in 12, which passes (rev-vdW-DF2 was 1.0 decades off, too high in 10, and passes). The 43 full layers' densities were 27% off, which misses. On metals the outcome was right for 42 of 43 molecules that react on heating, and 18 of 27 that leave whole, which misses. Another 5 of its slowest cases hadn't ended. No rate was checked for a precursor of Mo, Ru or Hf, on a native oxide, or for any precursor on a layer.", "In r²SCAN+rVV10, 39 bound states moved by 0.02 eV on average (1% of the binding), and by 0.2 eV at most. The tops of 34 fastest reactions moved by 0.11 eV (11% of the barrier): four were lower by 0.1 to 0.5 eV, and three were higher, the worst by 0.8 and 1.2 eV. Once a slower reaction's top fell by 0.5 eV, which made it the fastest. Both searches share their potentials and their rules for sites, so they can miss the same path.", "Outside the rates, energies are electronic ones, extrapolated to no smearing, with no zero-point, thermal or entropy terms and no spin–orbit coupling. They hold for this slab and coverage, and the slab's size wasn't varied for this case.", "The face is one ideal slab, without steps, defects or impurities other than any that its description names, and it carries one such molecule in each cell.", "These are calculated steps on ideal slabs, and no forecast of whether or where a film grows, even where the methods agree. A rule that we built on such steps called 22 of 50 published cases of selective deposition rightly (44%), where always saying “no selectivity” gets 25."], "doubts": ["A real native oxide is disordered, can have Cu(II) at its top, and has the metal beneath it. This slab has none of those, and no Cu that lacks a bond."], "binding": {"value": {"quantity": "adsorption energy, which is negative where it binds. With its sign turned it's the barrier to desorption, if none lies in the way of adsorption", "eV": {"r²SCAN+rVV10": -0.04, "HSE06-D3(BJ)": -0.05, "optB88-vdW": -0.04, "rev-vdW-DF2": -0.02}, "agreement": "The slab's 4 methods with dispersion agree on the sign, and span 0.03 eV, about a value near zero."}, "held_by": "no bond or hydrogen bond, going by distances", "shortest_distances_Å": {"its H to the face's N": 2.68}, "states": {"the surface alone": {"bonded_neighbours_Å": {"N122": "C121 1.45, C123 1.46, Mo120 1.92", "H126": "C121 1.10"}, "bader_charges_e": {"N122": -1.13, "H126": -0.01}, "gap_eV": {"r²SCAN+rVV10": 0.31, "HSE06-D3(BJ)": 1.59}, "band_edges_from_the_vacuum_eV": {"r²SCAN+rVV10": {"highest_filled": -2.95, "lowest_empty": -2.65}, "HSE06-D3(BJ)": {"highest_filled": -3.78, "lowest_empty": -2.19}}, "dipole_e_Å": 0.29}, "the free molecule": {"bonded_neighbours_Å": {"H148": "H149 0.74", "H149": "H148 0.74"}, "bader_charges_e": {"H148": 0.0, "H149": 0.0}, "homo_lumo_gap_eV": {"r²SCAN+rVV10": 10.91, "HSE06-D3(BJ)": 11.49}}, "the bound molecule": {"bonded_neighbours_Å": {"N122": "C121 1.45, C123 1.46, Mo120 1.92", "H126": "C121 1.10", "H148": "H149 0.74", "H149": "H148 0.74"}, "bader_charges_e": {"N122": -1.14, "H126": -0.01, "H148": -0.02, "H149": 0.02, "sum over the atoms from the gas": 0.0}, "gap_eV": {"r²SCAN+rVV10": 0.31, "HSE06-D3(BJ)": 1.57}, "dipole_e_Å": 0.25}}, "vibrations": {"method": "r²SCAN+rVV10, harmonic, with imaginary wavenumbers written as negative", "moving_atoms": "H2", "zero_point_energy_less_the_reactants_eV": 0.06, "wavenumbers_per_cm": [4369, 310, 270, 204, 153, 112]}, "positions_Å": "Mo120 -0.42 8.51 16.72; C121 1.29 9.90 18.93; N122 1.10 9.08 17.75; C123 2.37 8.61 17.20; H126 1.92 9.40 19.67; H148 1.51 6.70 20.07; H149 1.18 7.06 19.51"}, "reactions": [{"sort": "transfer of its hydrogen to the fragment's NMe₂", "equation": "Mo(NMe₂)₃* + H₂ → MoH(NMe₂)₂* + HNMe₂", "reacting_bonds": {"where_the_path's_search_began": "at the grafted Mo, with the molecule's hydrogen going straight to the NMe₂", "bonds_to_form": ["H149–N122", "Mo120–H148"], "bonds_to_break": ["H148–H149"], "bonds_free_to_break_or_stay": ["Mo120–N122"]}, "outcome": "One saddle was found on the path. The product has a lower form, which DFT relaxed from another start, and the way to it wasn't calculated.", "doubts": ["Some of these results are doubtful; see the notes after them."], "values": [{"quantity": "barrier, from the bound molecule to the highest saddle", "eV": {"r²SCAN+rVV10": 0.96, "HSE06-D3(BJ)": 1.17, "optB88-vdW": 1.1, "rev-vdW-DF2": 1.06}, "agreement": "The slab's 4 methods with dispersion span 0.21 eV, or 22% of r²SCAN+rVV10's value."}, {"quantity": "energy of the highest saddle, from the reactants apart", "eV": {"r²SCAN+rVV10": 0.91, "HSE06-D3(BJ)": 1.12, "optB88-vdW": 1.06, "rev-vdW-DF2": 1.03}, "agreement": "The slab's 4 methods with dispersion agree on the sign, and span 0.21 eV, or 23% of r²SCAN+rVV10's value."}, {"quantity": "reaction energy with all the products on the surface, from the reactants apart", "eV": {"r²SCAN+rVV10": -0.1, "HSE06-D3(BJ)": -0.07, "optB88-vdW": 0.05, "rev-vdW-DF2": 0.07}, "agreement": "The slab's 4 methods with dispersion disagree on the sign, and span 0.17 eV, about a value near zero."}, {"quantity": "reaction energy with the by-product in the gas, from the reactants apart", "eV": {"r²SCAN+rVV10": 0.87, "HSE06-D3(BJ)": 0.79, "optB88-vdW": 0.99, "rev-vdW-DF2": 0.89}, "agreement": "The slab's 4 methods with dispersion agree on the sign, and span 0.20 eV, or 23% of r²SCAN+rVV10's value."}, {"quantity": "the same, with the product in its settled form", "eV": {"r²SCAN+rVV10": 0.68, "HSE06-D3(BJ)": 0.68, "optB88-vdW": 0.85, "rev-vdW-DF2": 0.72}, "agreement": "The slab's 4 methods with dispersion agree on the sign, and span 0.17 eV, or 25% of r²SCAN+rVV10's value."}, {"quantity": "desorption energy of the by-product, which includes the surface's relaxation afterwards, with no barrier searched for", "eV": {"r²SCAN+rVV10": 0.97, "HSE06-D3(BJ)": 0.86, "optB88-vdW": 0.94, "rev-vdW-DF2": 0.82}, "agreement": "The slab's 4 methods with dispersion agree on the sign, and span 0.15 eV, or 15% of r²SCAN+rVV10's value."}], "states": [{"state": "the path's start", "is": "a minimum", "energy_eV": 0.14, "lengths_Å": {"H149–N122": 2.57, "Mo120–H148": 4.3, "H148–H149": 0.75, "Mo120–N122": 1.93}}, {"state": "the saddle", "is": "a saddle", "energy_eV": 0.91, "lengths_Å": {"H149–N122": 1.46, "Mo120–H148": 1.95, "H148–H149": 0.92, "Mo120–N122": 2.12}, "angles_deg": {"H148–H149–N122": 153, "Mo120–N122–H149": 62, "H149–H148–Mo120": 74, "N122–Mo120–H148": 69}, "imaginary_wavenumber_per_cm": 956, "bonded_neighbours_Å": {"Mo120": "O102 1.91, N140 1.92, N131 1.98, N122 2.12, H149 1.93, H148 1.95", "N122": "C123 1.44, C121 1.45, Mo120 2.12", "H148": "H149 0.92, Mo120 1.95", "H149": "H148 0.92, Mo120 1.93"}, "bader_charges_e": {"Mo120": 1.9, "N122": -1.16, "H148": -0.32, "H149": 0.27}, "gap_eV": {"r²SCAN+rVV10": 0.61, "HSE06-D3(BJ)": 1.94}, "dipole_e_Å": 0.21}, {"state": "the path's end", "is": "a minimum", "energy_eV": -0.1, "lengths_Å": {"H149–N122": 1.01, "Mo120–H148": 1.74, "H148–H149": 2.07, "Mo120–N122": 2.33}, "bonded_neighbours_Å": {"Mo120": "H148 1.74, N140 1.92, N131 1.96, N122 2.33, O102 1.96", "N122": "H149 1.01, C121 1.47, C123 1.47, Mo120 2.33", "H148": "Mo120 1.74", "H149": "N122 1.01"}, "bader_charges_e": {"Mo120": 1.79, "N122": -1.04, "H148": -0.41, "H149": 0.38}, "gap_eV": {"r²SCAN+rVV10": 0.22, "HSE06-D3(BJ)": 1.48}, "dipole_e_Å": 0.24}, {"state": "the surface after the step", "is": "a minimum", "lengths_Å": {"Mo120–H148": 1.7}, "bonded_neighbours_Å": {"Mo120": "H148 1.70, O102 1.89, N140 1.92, N131 1.93", "H148": "Mo120 1.70"}, "bader_charges_e": {"Mo120": 1.73, "H148": -0.36}, "gap_eV": {"r²SCAN+rVV10": 0.45, "HSE06-D3(BJ)": 1.7}, "band_edges_from_the_vacuum_eV": {"r²SCAN+rVV10": {"highest_filled": -3.39, "lowest_empty": -2.95}, "HSE06-D3(BJ)": {"highest_filled": -4.17, "lowest_empty": -2.47}}, "dipole_e_Å": 0.05}, {"state": "the leaving gas", "is": "a molecule of C₂H₇N", "lengths_Å": {"H149–N122": 1.01}, "bonded_neighbours_Å": {"N122": "H149 1.01, C121 1.45, C123 1.45", "H149": "N122 1.01"}, "bader_charges_e": {"N122": -1.03, "H149": 0.34}, "homo_lumo_gap_eV": {"r²SCAN+rVV10": 5.15, "HSE06-D3(BJ)": 5.61}}, {"state": "the settled product", "bonded_neighbours_Å": {"Mo120": "H148 1.74, O102 1.89, N140 1.92, N131 1.93, Cu81 3.07", "H148": "Mo120 1.74"}, "bader_charges_e": {"Mo120": 1.7, "H148": -0.42}, "gap_eV": {"r²SCAN+rVV10": 0.53, "HSE06-D3(BJ)": 1.83}, "dipole_e_Å": 0.19}], "vibrations_at_its_top": {"method": "r²SCAN+rVV10, harmonic, with imaginary wavenumbers written as negative", "moving_atoms": "C2H8MoN", "zero_point_energy_less_the_reactants_eV": 0.1, "wavenumbers_per_cm": [3081, 3036, 2965, 2960, 2870, 2852, 2118, 1721, 1482, 1467, 1459, 1450, 1435, 1410, 1237, 1207, 1124, 1110, 1060, 1035, 931, 911, 568, 505, 345, 316, 313, 253, 238, 220, 210, 176, 124, 95, 67, -958]}, "positions_Å": {"the saddle": "O102 -0.33 8.92 14.98; Mo120 -0.68 8.49 16.82; C121 0.65 11.27 17.10; N122 0.86 9.86 17.34; C123 2.18 9.42 16.98; H124 -0.34 11.58 17.45; H125 0.72 11.54 16.03; H126 1.40 11.88 17.62; H127 2.96 10.06 17.42; H128 2.35 8.40 17.35; H129 2.35 9.41 15.89; N131 -1.21 6.62 17.19; N140 -2.24 9.42 17.44; H148 -0.24 8.35 18.71; H149 0.25 9.07 18.40", "the surface after the step": "O102 0.01 8.97 14.98; Mo120 -0.59 8.38 16.66; N131 -0.99 6.65 17.43; N140 -2.07 9.44 17.27; H148 0.44 8.96 17.89"}, "notes_on_the_results": {"doubts": ["The single point of the path's start has a force of 0.14 eV/Å, where the run that made its structure had 0.02.", "The program warned of the electronic state or energy of the saddle (unconfirmed nonmagnetic state).", "The single point of the surface after the step has a force of 0.26 eV/Å, where the run that made its structure had 0.02."]}}], "rates": {"about": "Rates are by transition-state theory, from each named method's energies on r²SCAN+rVV10's structures, with a value for each temperature. The spread is the range of the methods' logarithms. rev-vdW-DF2 and optB88-vdW are close kin, so their agreement shows little. Gases are ideal, with their translation, rigid rotation, symmetry number and spin. Calculated vibrations are r²SCAN+rVV10's harmonic ones, of the whole molecule and of the surface's light atoms that it engages. A small imaginary one counts as real, and any under 50 cm⁻¹ is raised to that. Every site is taken to cover 0.2 nm², to match the calculated one, to ignore its neighbours and to trap each molecule that strikes it while it's empty. Desorption follows from that by detailed balance. “At once” marks a constant over kT/h, about 10¹³ s⁻¹, where this theory fails and no spread is given. A reaction's rate is how fast an unreacted site is converted for good, if that were its only reaction. A product can fall back until its by-product leaves, or until a further step uses it up, which is assumed to take a second. Only the time that a site spends unreacted is counted, so a rate can exceed that step's. The rate includes the wait for a molecule, so it can't exceed the collisions, and methods that all reach that limit may still differ on the barrier. Tunnelling, other conformers and a weakly bound molecule's free gliding are left out, so the spread isn't the whole error. These are single steps on an ideal face, and not rates of growth.", "celsius": [150, 250, 350, 450], "gas_pressure_Pa": 10, "log10_collisions_with_a_site_per_second": [5.3, 5.2, 5.2, 5.1], "the_whole_molecule": {"vibrations": "calculated", "entropy_of_adsorption_J_per_mol_K_at_250_C_and_1_bar": -79, "desorption": {"log10_rate_constant_per_second": {"r²SCAN+rVV10": ["at once", "at once", "at once", "at once"], "rev-vdW-DF2": ["at once", "at once", "at once", "at once"], "optB88-vdW": ["at once", "at once", "at once", "at once"], "HSE06-D3(BJ)": ["at once", "at once", "at once", "at once"]}}, "log10_share_of_sites_taken_if_it_did_not_react": {"r²SCAN+rVV10": [-8.4, -8.4, -8.3, -8.3], "rev-vdW-DF2": [-8.7, -8.6, -8.5, -8.4], "optB88-vdW": [-8.5, -8.4, -8.4, -8.3], "HSE06-D3(BJ)": [-8.3, -8.3, -8.3, -8.2], "spread": [0.4, 0.3, 0.2, 0.2]}}, "reactions": [{"equation": "Mo(NMe₂)₃* + H₂ → MoH(NMe₂)₂* + HNMe₂", "vibrations": "calculated", "over_its_transition_state_from_the_bound_molecule": {"log10_prefactor_per_second_at_250_C": 10.1, "arrhenius_activation_energy_eV_at_250_C": {"r²SCAN+rVV10": 0.91, "rev-vdW-DF2": 1.01, "optB88-vdW": 1.05, "HSE06-D3(BJ)": 1.12}, "log10_rate_constant_per_second": {"r²SCAN+rVV10": [-0.8, 1.3, 2.7, 3.7], "rev-vdW-DF2": [-2.0, 0.3, 1.9, 3.0], "optB88-vdW": [-2.5, 0.0, 1.6, 2.7], "HSE06-D3(BJ)": [-3.3, -0.7, 1.0, 2.3], "spread": [2.5, 2.0, 1.7, 1.4]}}, "log10_reverse_rate_constant_per_second": {"r²SCAN+rVV10": [3.3, 5.2, 6.6, 7.5], "rev-vdW-DF2": [3.9, 5.7, 6.9, 7.9], "optB88-vdW": [3.4, 5.3, 6.6, 7.6], "HSE06-D3(BJ)": [1.2, 3.5, 5.1, 6.3], "spread": [2.7, 2.2, 1.8, 1.6]}, "desorption_of_its_by_product": {"log10_prefactor_per_second_at_250_C": 17.8, "arrhenius_activation_energy_eV_at_250_C": {"r²SCAN+rVV10": 0.84, "rev-vdW-DF2": 0.69, "optB88-vdW": 0.81, "HSE06-D3(BJ)": 0.73}, "log10_rate_constant_per_second": {"r²SCAN+rVV10": [7.8, 9.7, 11.0, 11.9], "rev-vdW-DF2": [9.6, 11.2, 12.2, 13.0], "optB88-vdW": [8.1, 10.0, 11.2, 12.1], "HSE06-D3(BJ)": [9.1, 10.8, 11.9, 12.7], "spread": [1.8, 1.5, 1.2, 1.1]}}, "log10_chance_that_a_colliding_molecule_reacts_before_it_leaves": {"r²SCAN+rVV10": [-14.5, -12.3, -10.8, -9.7], "rev-vdW-DF2": [-15.9, -13.4, -11.8, -10.5], "optB88-vdW": [-16.2, -13.7, -11.9, -10.7], "HSE06-D3(BJ)": [-16.9, -14.2, -12.4, -11.1], "spread": [2.4, 1.9, 1.6, 1.4]}, "log10_rate_per_site_per_second": {"r²SCAN+rVV10": [-9.2, -7.1, -5.6, -4.6], "rev-vdW-DF2": [-10.6, -8.2, -6.6, -5.4], "optB88-vdW": [-10.9, -8.5, -6.8, -5.6], "HSE06-D3(BJ)": [-11.6, -9.0, -7.2, -6.0], "spread": [2.4, 1.9, 1.6, 1.4]}}]}, "notes_on_the_results": {"doubts": ["The fragment is taken as given. By r²SCAN+rVV10 at 250 °C and 10 Pa it forms at 10^3.4 s⁻¹ for each site."]}, "run_times": ["r²SCAN+rVV10 relaxation, with the learned potential PET-MAD choosing the steps, 7 runs (139 to 149 atoms): 134 to 2,155 s each on 16 vCPUs (AMD EPYC, Intel Xeon).", "r²SCAN+rVV10 single point, with a search for lower electronic states, 10 runs (139 to 149 atoms): 683 to 3,367 s each on 16 vCPUs (AMD EPYC, Intel Xeon).", "r²SCAN+rVV10 relaxation of a molecule in the DFT code, with the learned potential PET-MAD choosing the steps, 2 runs (2 to 10 atoms): 13 to 117 s each on 8 vCPUs (AMD EPYC, Intel Xeon).", "r²SCAN+rVV10 single point of a molecule in the DFT code, with a search for lower electronic states, 2 runs (2 to 10 atoms): 18 to 102 s each on 8 vCPUs (AMD EPYC, Intel Xeon).", "search for the step's paths with the learned potential PET-MAD and D3(BJ) (149 atoms): 3,404 s on 16 vCPUs (AMD EPYC).", "first guesses at the step's saddles with the learned potential PET-MAD and D3(BJ) (149 atoms): 693 s on 16 vCPUs (AMD EPYC).", "searches for saddles and their ends with a learned potential, and not DFT, 3 runs (149 atoms): 20 to 270 s each on one shared H100.", "turning groups about their bonds, with no energies: 5 s on 4 vCPUs (AMD EPYC).", "checks of the proposed structures with the learned potential PET-MAD and D3(BJ) (149 atoms): 333 s on 8 vCPUs (Intel Xeon).", "r²SCAN+rVV10 search for saddles and their ends in the DFT code, with the learned potential PET-MAD choosing the steps (149 atoms): 1,751 s on 32 vCPUs (AMD EPYC).", "anneals by molecular dynamics, and relaxations with a learned potential, and not DFT (139 atoms): 75 s on one shared H100.", "rev-vdW-DF2 single point of a molecule in the DFT code, with a search for lower electronic states, 2 runs (2 to 10 atoms): 10 to 18 s each on 8 vCPUs (AMD EPYC).", "optB88-vdW single point of a molecule in the DFT code, with a search for lower electronic states, 2 runs (2 to 10 atoms): 10 to 20 s each on 8 vCPUs (AMD EPYC).", "HSE06-D3(BJ) single point of a molecule in the DFT code, with a search for lower electronic states, 2 runs (2 to 10 atoms): 9 to 24 s each on 8 vCPUs (AMD EPYC).", "rev-vdW-DF2 single point, with a search for lower electronic states, 2 runs (139 to 147 atoms): 1,011 to 1,136 s each on 16 vCPUs (Intel Xeon).", "optB88-vdW single point, with a search for lower electronic states, 2 runs (139 to 147 atoms): 358 to 462 s each on 16 vCPUs (AMD EPYC).", "HSE06-D3(BJ) single point, with a search for lower electronic states, 2 runs (139 to 147 atoms): 4,507 to 4,611 s each on 16 vCPUs (Intel Xeon).", "rev-vdW-DF2 single points on 4 structures in the DFT code, with a search for lower electronic states (149 atoms): 1,769 s on 16 vCPUs (AMD EPYC).", "optB88-vdW single points on 4 structures in the DFT code, with a search for lower electronic states (149 atoms): 2,579 s on 16 vCPUs (Intel Xeon).", "HSE06-D3(BJ) single points on 4 structures in the DFT code, with a search for lower electronic states (149 atoms): 12,550 s on 16 vCPUs (Intel Xeon).", "r²SCAN+rVV10 force constants by finite differences in the DFT code, 6 runs (139 to 149 atoms): 320 to 3,568 s each on 16 vCPUs (Intel Xeon).", "r²SCAN+rVV10 force constants by finite differences in the DFT code, 2 runs (2 to 10 atoms): 25 to 299 s each on 8 vCPUs (AMD EPYC)."]}